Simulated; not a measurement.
{"material": "amorphous SiO₂/largely crystalline HfO₂ with an oxide layer of 50% Hg and 50% Sc", "family": "dipole layers between amorphous silica and largely crystalline hafnia", "design": {"dopant": "Sc", "codopant": "Hg", "share": 50}, "added_cations_1e14_per_cm2": {"Hg": 3.63, "Sc": 3.63}, "method": "Learned potentials made this structure. NEP89 quenched the two films, and PET-MAD relaxed them, and then, with every mass set to 25 u, melted the middle of the stack at 5000 K, held it at 3200 K for 4.5 ps, cooled it to 1400 K in 9 ps and then to 100 K, and relaxed it. r²SCAN at 500 eV (PAW, Γ point, dipole correction) then relaxed it for up to 12 steps, towards 0.12 eV/Å. Atoms tagged 0 stayed where the potentials put them, and those tagged 2 moved as one body. The undoped stacks' and crystalline oxides' values were calculated beforehand in the DFT code, with the same PAW files. A threshold shift is the vacuum step of a blank, which is the same stack with a layer of HfO₂, less this stack's.", "check_against_measurements": "This method missed its check: for six elements, differences between mean shifts were 0.32 V off, where 0.25 was allowed and predicting no change gives 0.44. That supports a large change's direction, and not its size. The other quantities are unchecked. No measured shift was compared for Hg. Measured with Sc alone, in other stacks: −0.05 V for a whole film of its oxide, with fixed charge taken out (Adachi et al., ECS Transactions 11(4), 157, 2007).", "limits": "There is no silicon channel, gate metal or fixed charge, and the layer was put at the interface by hand. The potentials have no explicit long-range electrostatics. PET-MAD's energies favour large dipoles more than r²SCAN's do, so it probably exaggerates differences between layers. The slab's free faces can set its gap. The melt's height is fixed by an assumed volume for each oxide, which the added thickness mostly repeats.", "note": "This is one small glass. Its step scatters from glass to glass by 0.6 to 1.2 V, depending on the layer, so only the mean of many is a prediction. A state's shares are as the DFT code divides it among the atoms, and another division would give other shares.", "zero_of_the_shifts": "The blank only adds HfO₂ to HfO₂, which should shift nothing, yet its vacuum step lies 0.26 ± 0.05 V from that of the stack with no layer, for an unknown cause. So the zero of these shifts is unsure by about that much, and those from the blank were mostly more negative than the measured ones.", "left_out_of_the_mean_because": "the gap was under 0.2 eV", "r2SCAN": {"vacuum_step_hafnia_less_silica_eV": -0.972, "slab_gap_eV": 0.154, "highest_filled_state_shares": {"O": 0.93, "Si": 0.05, "Hf": 0.0, "Hg": 0.02, "Sc": 0.0}, "lowest_empty_state_shares": {"O": 0.48, "Si": 0.03, "Hf": 0.01, "Hg": 0.47, "Sc": 0.02}, "threshold_shift_V": -0.445, "largest_force_left_eV_per_angstrom": 1.0, "dopants": {"Hg": {"effective_coordination_number": 2.5, "oxygen_bond_angstrom": 2.123, "share_of_its_oxygens_on_Si": 0.6, "share_of_its_oxygens_on_Hf": 0.6}, "Sc": {"effective_coordination_number": 4.41, "oxygen_bond_angstrom": 2.048, "share_of_its_oxygens_on_Si": 0.35, "share_of_its_oxygens_on_Hf": 0.71}}, "Si_O_Si_bridges": 41, "oxygens_on_one_Si": 14, "O_O_bonds": 0}, "structure_from_the_learned_potentials": {"cell_angstrom": [10.5, 10.5, 29.0], "elements": "O O O O O O Si O O O O O Si Si O O Si O O Si O O Si Si O O O Si O Si Si O O O O O Si O O O Si O O Si Si Si O Si Si Si Si Si O O Si Si O O O O O Si O O Si O O O O O O O Hf O Hf Hf O Hf Hf Hf O Hf O O O O O O O Hf Hf O Hf Hf O O O O Hf O O O Hf O O O O Hf O O O O O Hf O O O Hf Hf Hf O Hf O O O Hf Hf O O O O O O O O O O Hf Hf O O O Hf O Hg O Sc O O O Sc O Hg O Sc Hg O O Sc O O Hg", "tags": "110111010000111101000011111101010110011010100010111110011111100110000001211121212222122121212111212211212112111221112111122221221122122221211122111111111111111111", "positions_angstrom": [[5.79, 6.76, 11.277], [5.85, 10.39, 15.421], [5.738, 10.232, 6.33], [5.063, 9.174, 18.874], [2.344, 5.408, 13.243], [4.96, 2.302, 9.873], [6.43, 6.566, 7.558], [0.328, 6.607, 11.959], [1.25, 0.537, 7.443], [0.655, 1.933, 5.323], [3.642, 8.702, 6.768], [6.142, 5.999, 9.08], [10.054, 4.916, 15.608], [4.106, 6.923, 10.642], [10.058, 1.367, 9.149], [0.764, 2.156, 14.304], [0.728, 7.141, 7.959], [2.27, 1.773, 9.494], [9.621, 7.134, 5.412], [8.644, 1.46, 8.297], [10.139, 5.967, 7.717], [3.02, 0.403, 5.65], [3.019, 4.386, 12.146], [1.817, 8.171, 15.565], [7.332, 9.927, 13.085], [7.684, 2.29, 9.309], [9.183, 8.62, 11.508], [1.075, 6.399, 13.368], [0.461, 9.756, 5.217], [6.001, 0.074, 13.798], [0.999, 1.764, 8.48], [3.472, 5.462, 10.927], [2.16, 6.698, 7.307], [0.398, 7.392, 9.59], [6.711, 4.191, 10.633], [4.944, 6.432, 6.844], [1.363, 0.512, 5.827], [5.988, 3.738, 7.909], [9.776, 0.448, 12.594], [7.773, 0.113, 8.071], [3.829, 1.189, 9.575], [8.379, 9.39, 5.901], [5.886, 1.64, 13.364], [7.14, 9.61, 6.958], [4.124, 10.233, 6.708], [3.674, 7.267, 7.479], [4.783, 9.701, 13.128], [10.28, 2.947, 6.308], [9.852, 7.28, 10.869], [8.96, 9.598, 12.858], [3.572, 9.717, 12.024], [6.278, 3.143, 9.326], [8.466, 6.325, 10.598], [0.056, 8.493, 7.364], [9.87, 8.713, 5.911], [5.342, 3.092, 13.905], [2.244, 10.394, 12.586], [4.58, 2.85, 15.324], [4.408, 3.827, 12.793], [2.034, 3.174, 11.848], [0.045, 10.271, 18.506], [9.252, 5.818, 6.36], [8.962, 2.128, 6.846], [3.522, 8.114, 11.563], [6.944, 5.774, 10.431], [9.746, 4.379, 5.716], [3.961, 7.389, 9.074], [6.796, 8.162, 7.621], [7.65, 5.815, 6.766], [4.055, 0.388, 8.201], [0.745, 3.134, 7.623], [4.002, 0.066, 10.714], [5.157, 6.693, 22.252], [6.586, 4.086, 14.183], [6.864, 2.943, 19.574], [1.868, 10.423, 17.525], [5.156, 2.809, 23.726], [6.94, 8.288, 19.544], [3.406, 4.105, 23.356], [10.244, 3.011, 19.651], [1.657, 2.81, 23.728], [6.908, 9.356, 23.353], [10.407, 0.326, 21.967], [6.906, 2.855, 21.771], [6.779, 1.514, 18.056], [5.159, 8.061, 23.724], [5.156, 0.001, 23.778], [0.155, 4.865, 18.961], [3.405, 2.854, 21.771], [3.476, 7.988, 19.686], [3.407, 9.356, 23.353], [8.617, 1.644, 20.155], [6.904, 4.105, 23.356], [1.77, 5.526, 17.94], [8.484, 4.184, 19.941], [1.625, 6.94, 20.056], [3.407, 0.327, 21.964], [7.112, 4.331, 17.805], [8.655, 6.691, 22.254], [10.41, 8.106, 21.767], [5.267, 6.932, 20.185], [8.656, 6.967, 20.192], [10.407, 9.353, 23.355], [5.219, 5.547, 16.381], [3.408, 5.578, 21.966], [7.306, 9.434, 17.722], [3.543, 6.632, 18.256], [1.656, 6.691, 22.251], [1.308, 1.594, 16.838], [1.785, 6.793, 16.356], [6.981, 6.804, 18.227], [8.657, 8.06, 23.724], [8.656, 0.002, 23.783], [8.74, 5.739, 18.601], [10.423, 5.742, 14.284], [0.747, 9.244, 16.129], [10.408, 2.853, 21.774], [8.637, 0.449, 18.381], [10.494, 8.523, 19.639], [5.555, 0.1, 17.412], [8.609, 9.472, 19.882], [5.158, 1.442, 22.253], [3.408, 8.104, 21.769], [1.656, 5.251, 23.779], [5.156, 5.251, 23.78], [7.135, 5.019, 15.846], [1.656, 1.441, 22.255], [8.658, 2.811, 23.728], [5.144, 3.972, 19.628], [7.065, 7.004, 15.103], [8.653, 5.251, 23.782], [6.905, 5.577, 21.966], [3.72, 0.962, 17.968], [6.91, 8.106, 21.768], [1.656, 8.06, 23.722], [6.909, 0.329, 21.965], [1.658, 0.001, 23.781], [3.537, 2.503, 19.486], [10.406, 4.105, 23.357], [3.181, 9.042, 16.048], [1.664, 7.795, 13.996], [9.958, 7.533, 18.048], [8.659, 1.443, 22.256], [10.404, 5.578, 21.968], [2.606, 2.595, 15.074], [9.003, 5.867, 16.466], [1.018, 1.456, 12.492], [1.612, 1.996, 20.042], [2.921, 3.996, 18.312], [9.013, 0.288, 16.297], [10.044, 2.001, 15.971], [9.521, 2.333, 17.943], [6.397, 7.086, 13.254], [2.082, 9.34, 19.269], [5.296, 5.555, 18.455], [8.804, 3.11, 12.14], [9.315, 8.738, 14.183], [0.823, 4.386, 16.425], [9.162, 8.808, 16.106], [5.236, 1.563, 20.193], [8.984, 3.71, 15.332], [4.567, 7.447, 16.042]]}, "structure_after_r2SCAN": {"cell_angstrom": [10.5, 10.5, 29.0], "elements": "O O O O O O Si O O O O O Si Si O O Si O O Si O O Si Si O O O Si O Si Si O O O O O Si O O O Si O O Si Si Si O Si Si Si Si Si O O Si Si O O O O O Si O O Si O O O O O O O Hf O Hf Hf O Hf Hf Hf O Hf O O O O O O O Hf Hf O Hf Hf O O O O Hf O O O Hf O O O O Hf O O O O O Hf O O O Hf Hf Hf O Hf O O O Hf Hf O O O O O O O O O O Hf Hf O O O Hf O Hg O Sc O O O Sc O Hg O Sc Hg O O Sc O O Hg", "tags": "110111010000111101000011111101010110011010100010111110011111100110000001211121212222122121212111212211212112111221112111122221221122122221211122111111111111111111", "positions_angstrom": [[5.767, 6.7, 11.295], [5.924, 10.239, 15.26], [5.738, 10.232, 6.33], [5.224, 8.917, 18.671], [2.386, 5.324, 13.06], [4.993, 2.217, 9.975], [6.43, 6.566, 7.558], [0.248, 6.502, 11.841], [1.25, 0.537, 7.443], [0.655, 1.933, 5.323], [3.642, 8.702, 6.768], [6.142, 5.999, 9.08], [10.229, 4.622, 15.391], [4.122, 6.849, 10.594], [10.067, 1.369, 9.164], [0.82, 2.054, 14.024], [0.728, 7.141, 7.959], [2.266, 1.72, 9.508], [9.621, 7.134, 5.412], [8.644, 1.46, 8.297], [10.139, 5.967, 7.717], [3.02, 0.403, 5.65], [3.08, 4.311, 11.988], [1.828, 7.953, 15.384], [7.218, 9.822, 12.849], [7.726, 2.268, 9.372], [9.26, 8.712, 11.324], [1.078, 6.257, 13.185], [0.461, 9.756, 5.217], [5.902, -0.094, 13.652], [0.999, 1.764, 8.48], [3.526, 5.355, 10.776], [2.16, 6.698, 7.307], [0.43, 7.414, 9.565], [6.767, 4.175, 10.674], [4.944, 6.432, 6.844], [1.363, 0.512, 5.827], [5.963, 3.668, 7.982], [9.491, 0.648, 12.405], [7.773, 0.113, 8.071], [3.839, 1.144, 9.588], [8.379, 9.39, 5.901], [5.788, 1.472, 13.187], [7.14, 9.61, 6.958], [4.124, 10.233, 6.708], [3.674, 7.267, 7.479], [4.629, 9.574, 13.095], [10.28, 2.947, 6.308], [9.837, 7.283, 10.773], [8.855, 9.613, 12.651], [3.478, 9.576, 11.934], [6.29, 3.082, 9.384], [8.429, 6.369, 10.583], [0.056, 8.493, 7.364], [9.87, 8.713, 5.911], [5.352, 2.957, 13.739], [2.1, 10.242, 12.405], [4.666, 2.825, 15.185], [4.467, 3.769, 12.661], [2.085, 3.096, 11.701], [0.2, 10.048, 18.31], [9.252, 5.818, 6.36], [8.962, 2.128, 6.846], [3.446, 7.981, 11.521], [6.931, 5.756, 10.419], [9.746, 4.379, 5.716], [3.961, 7.389, 9.074], [6.796, 8.162, 7.621], [7.65, 5.815, 6.766], [4.055, 0.388, 8.201], [0.745, 3.134, 7.623], [3.977, -0.032, 10.688], [5.32, 6.444, 22.018], [6.799, 3.736, 13.937], [7.009, 2.703, 19.368], [2.012, 10.144, 17.318], [5.319, 2.56, 23.491], [7.104, 8.012, 19.314], [3.57, 3.856, 23.121], [10.427, 2.77, 19.446], [1.82, 2.561, 23.494], [7.071, 9.107, 23.119], [10.57, 0.077, 21.733], [7.07, 2.606, 21.537], [6.941, 1.263, 17.858], [5.322, 7.812, 23.489], [5.32, -0.248, 23.543], [0.316, 4.599, 18.734], [3.568, 2.605, 21.536], [3.65, 7.723, 19.458], [3.57, 9.106, 23.119], [8.786, 1.412, 19.914], [7.068, 3.856, 23.121], [1.923, 5.328, 17.766], [8.634, 3.933, 19.718], [1.805, 6.645, 19.765], [3.57, 0.078, 21.729], [7.216, 4.062, 17.543], [8.818, 6.442, 22.019], [10.573, 7.857, 21.532], [5.43, 6.663, 19.924], [8.824, 6.732, 19.961], [10.57, 9.104, 23.12], [5.438, 5.444, 16.046], [3.571, 5.329, 21.732], [7.474, 9.178, 17.481], [3.72, 6.409, 17.969], [1.82, 6.442, 22.017], [1.499, 1.306, 16.521], [1.864, 6.545, 16.123], [7.158, 6.537, 17.979], [8.82, 7.811, 23.49], [8.82, -0.247, 23.548], [8.908, 5.474, 18.414], [10.478, 5.477, 14.071], [0.762, 8.987, 15.985], [10.571, 2.604, 21.539], [8.79, 0.211, 18.189], [10.637, 8.271, 19.409], [5.686, -0.127, 17.28], [8.753, 9.224, 19.665], [5.321, 1.193, 22.018], [3.571, 7.856, 21.534], [1.82, 5.002, 23.544], [5.32, 5.002, 23.546], [7.312, 4.813, 15.662], [1.82, 1.192, 22.021], [8.821, 2.562, 23.494], [5.297, 3.739, 19.403], [7.516, 6.788, 14.927], [8.816, 5.002, 23.547], [7.068, 5.328, 21.731], [3.847, 0.709, 17.767], [7.074, 7.857, 21.533], [1.82, 7.811, 23.488], [7.072, 0.08, 21.731], [1.821, -0.248, 23.546], [3.68, 2.276, 19.266], [10.569, 3.856, 23.123], [3.208, 8.809, 15.803], [1.595, 7.659, 13.815], [10.087, 7.276, 17.828], [8.822, 1.194, 22.022], [10.568, 5.329, 21.733], [2.68, 2.49, 14.931], [9.193, 5.486, 16.312], [1.086, 1.397, 12.226], [1.77, 1.74, 19.79], [3.055, 3.777, 18.096], [9.111, 0.1, 16.083], [10.212, 1.726, 15.807], [9.728, 2.088, 17.722], [6.53, 6.982, 13.226], [2.246, 9.05, 19.014], [5.448, 5.311, 18.212], [8.373, 2.376, 12.934], [9.332, 8.804, 13.938], [0.988, 4.081, 16.188], [9.146, 8.624, 15.89], [5.386, 1.32, 19.938], [9.121, 3.428, 15.056], [4.595, 7.253, 15.79]]}, "run_times": ["melt and quench of 2 cells with the learned potential PET-MAD, 64 runs (162 atoms): 2,800 to 8,957 s each on 4 vCPUs (AMD EPYC, Intel Xeon).", "r²SCAN relaxation, 122 runs (162 atoms): 133 to 1,452 s each on 16 vCPUs (AMD EPYC, Intel Xeon).", "HSE06 single point, 2 runs (162 atoms): 422 to 810 s each on 16 vCPUs (AMD EPYC, Intel Xeon)."]}